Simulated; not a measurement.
{"formula": "Hf2AlN", "space_group": "P6_3/mmc", "property": "relaxed structure and formation energy", "method": {"name": "r²SCAN", "program": "dft", "known_error": "On compounds other than oxides and halides in our tests, it missed measured formation enthalpies by 0.06 eV per atom and volumes by 1.6% on average. Its competing phases and elements may have used any of our builds. Put on one zero, their energies agreed within 0.13 meV per atom in nine of ten, but about one magnetic run in fifty ended in another state."}, "notes": ["A learned potential took the relaxation's first steps, and DFT finished it. No distortion of lower symmetry was looked for, except any that an order of spins or orbitals brings, so the crystal may be unstable against one.", "The values with spin–orbit coupling rest on a further run, with no atom moved. All the others leave it out.", "The hull is built from a list of measured and predicted phases of these elements, in the same method. Most of those were relaxed by a learned potential and then loosely by DFT, which in a few left the potential's cell as it was.", "In our tests the cohesive energies of 22 transition metals missed by 0.4 eV per atom on average, and a compound carries its elements' errors in proportion.", "The states at the Fermi level are averaged over about 0.1 eV.", "The formation energy is relative to hcp Hf, fcc Al and N₂ molecules.", "Our list of phases has no other structure of this formula, so none was compared."], "values": {"formation_energy_eV_per_atom": -1.171, "energy_above_hull_meV_per_atom": 34, "cohesive_energy_eV_per_atom": 6.45, "band_gap_eV": 0.0, "states_at_fermi_level_per_eV_per_atom": 0.32, "unenhanced_sommerfeld_coefficient_mJ_per_K2_per_mol_of_atoms": 0.75, "density_g_per_cm3": 10.57, "volume_Å3_per_atom": 15.63, "magnetic_order": "none", "formation_energy_with_spin_orbit_eV_per_atom": -1.172, "band_gap_with_spin_orbit_eV": 0.0, "states_at_fermi_level_with_spin_orbit_per_eV_per_atom": 0.32, "dimensions_of_bonding": 3, "is_polar": false, "nearest_neighbours_Å": {"Hf–N": 2.24, "Hf–Al": 2.93}, "neighbours": {"Hf": "3 N at 2.24 Å, 3 Al at 2.93 Å and 9 Hf (3 at 3.15 and 6 at 3.18 Å)", "Al": "6 Hf at 2.93 Å and 6 Al at 3.18 Å [anticuboctahedron]", "N": "6 Hf at 2.24 Å [NHf₆ octahedron]"}, "lowest_mixture_of_other_formulas": [{"formula": "Hf3AlN", "space_group": "Cmcm", "share_of_atoms": 0.417, "formation_energy_eV_per_atom": -1.051, "structure_is_from": "the Materials Project"}, {"formula": "HfN", "space_group": "P6_3/mmc", "share_of_atoms": 0.333, "formation_energy_eV_per_atom": -1.918, "structure_is_from": "OQMD"}, {"formula": "HfAl2", "space_group": "P6_3/mmc", "share_of_atoms": 0.25, "formation_energy_eV_per_atom": -0.512, "structure_is_from": "the Materials Project"}], "energy_above_that_mixture_meV_per_atom": 34}, "structure": {"cell": {"a": 3.184, "c": 14.238}, "sites": [["Hf", "4f", "1/3", "2/3", 0.5897], ["Al", "2c", "1/3", "2/3", 0.25], ["N", "2a", 0, 0, 0]], "relaxed_in": "r²SCAN", "before_relaxation": {"source": "a calculated one from the Alexandria database", "space_group": "P6_3/mmc", "cell": {"a": 3.196, "c": 14.302}, "sites": [["Hf", "4f", "1/3", "2/3", 0.5895], ["Al", "2c", "1/3", "2/3", 0.25], ["N", "2a", 0, 0, 0]]}}, "notes_on_the_results": {"notes": ["Through its 3 N, Hf shares edges with 3 Hf, and corners with 9 Hf (Hf–N–Hf 91 to 180°). That count leaves out Al.", "The HfN in the mixture lies 39 meV per atom below a measured form, which is in space group Fm-3m (COD 1539063).", "The relaxed crystal is itself among the listed phases, one built by analogy with a form of Ti₂AlN.", "No lower state came from starting with parallel spins."]}, "run_times": {"relaxation_and_ground_state": ["The learned potential PET-MAD, first guess at the structure, which DFT may not use (8 atoms): 9 s on 4 vCPUs (AMD EPYC).", "r²SCAN single point, 5 runs (8 atoms): from 6 s (363 k-points, spin-polarised, light settings) to 17 s (1,024 k-points) on 4 vCPUs (AMD EPYC), summing to 45 s.", "r²SCAN relaxation (8 atoms, 432 k-points, 6 steps): 10 s on 4 vCPUs (AMD EPYC).", "r²SCAN relaxation (8 atoms, 1,024 k-points, 4 steps): 9 s on 16 vCPUs (AMD EPYC).", "r²SCAN single point with band energies (8 atoms, 432 k-points, bands at 164 k-points): 18 s on 4 vCPUs (AMD EPYC).", "r²SCAN single point with density of states (8 atoms, 162 k-points, 1,296-point k-mesh for the density of states): 12 s on 4 vCPUs (AMD EPYC).", "r²SCAN+SOC single point with density of states (8 atoms, 162 k-points, 1,296-point k-mesh for the density of states): 12 s on 16 vCPUs (AMD EPYC).", "Together these used 12 vCPU-minutes."]}}